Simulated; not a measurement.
{"formula": "KNdGeS4", "space_group": "P2_1", "property": "Pockels effect", "method": {"name": "r²SCAN perturbation theory for χ⁽²⁾, the Raman tensors and the Born charges, and r²SCAN+rVV10 finite displacements for the vibrations at Γ, in a clamped cell at 0 K and at low optical frequency", "program": "Our DFT code, with our own scripts for combining those by Veithen, Gonze and Ghosez's formula", "known_error": "In our tests on ten bulk crystals with gaps over 1.5 eV in r²SCAN, a main entry was typically 16% from the measured one and 0.6 to 1.3 times it, but three or four times off against films of AlN and GaN, and other entries were rougher."}, "notes": ["r is in Voigt's notation, with x along a, y along b and z normal to both. Symmetry gives the entries that aren't listed, and all change sign in the inverted crystal.", "Each largest value is over all polarisations of the light and directions of the field. The field's sense, which isn't given, is the one that makes r positive, and its parts' signs follow that.", "A field E changes the refractive index n by −n³rE/2.", "The electrons' and the ions' parts are given for the six largest entries only.", "The tests that give the known error had no compound of Nd.", "The remaining notes are on the crystal's structure and ground state.", "Nd is calculated as trivalent, with its 4f electrons held in the core, so their moment and levels are left out. Its PAW file is pslibrary's, regenerated with an added f projector that was set by agreement with VASP.", "The gap in r²SCAN+rVV10 is usually too narrow, but the 4f levels that are left out, above all Pr's and Tb's, can really lie inside a wide gap, and make the real one narrower still."], "values": {"largest_r_pm_per_V": 3.11, "largest_n3r_pm_per_V": 32.8, "largest_n3r_over_the_permittivity_along_the_field_pm_per_V": 2.95, "of_the_largest_r": {"light_polarised": "along b", "field": "along b", "electrons_part_pm_per_V": 1.35, "ions_part_pm_per_V": 1.76, "clamped_permittivity_along_the_field": 11.1, "vibrations_that_give_most": [{"frequency_cm-1": 90, "part_pm_per_V": 0.9, "kinetic_energy": "39% on S, 27% on Nd, 19% on K and 14% on Ge"}, {"frequency_cm-1": 230, "part_pm_per_V": 0.56, "kinetic_energy": "93% on S"}, {"frequency_cm-1": 381, "part_pm_per_V": 0.52, "kinetic_energy": "72% on S and 28% on Ge"}]}, "r_pm_per_V": {"r22": -3.11, "r32": 1.29, "r12": 0.96, "r52": -0.79, "r43": 0.56, "r61": 0.38, "r63": -0.17, "r41": -0.05}, "electrons_parts_pm_per_V": {"r22": -1.35, "r32": 0.6, "r12": 0.38, "r52": -0.06, "r43": 0.48, "r61": 0.4}, "ions_parts_pm_per_V": {"r22": -1.76, "r32": 0.7, "r12": 0.58, "r52": -0.72, "r43": 0.08, "r61": -0.03}, "refractive_indices_for_light_polarised": {"at θ = 3° from z and φ = 0° from x": 1.962, "along b": 2.192, "at θ = 87° from z and φ = 180° from x": 2.248}}, "structure": {"cell": {"a": 6.591, "b": 6.696, "c": 8.566, "beta": 107.71}, "sites": [["K", "2a", 0.2331, 0, 0.4353], ["Nd", "2a", 0.2706, 0.0131, 0.9467], ["Ge", "2a", 0.2804, 0.4831, 0.1843], ["S", "2a", 0.0823, 0.4804, 0.3467], ["S", "2a", 0.0818, 0.4322, 0.9273], ["S", "2a", 0.4767, 0.7433, 0.7693], ["S", "2a", 0.4833, 0.7525, 0.2157]], "relaxed_in": "r²SCAN+rVV10", "starting_structure": "a calculated one from the Materials Project"}, "ground_state": {"method": "r²SCAN+rVV10", "program": "our DFT code", "energy_above_hull_meV_per_atom": 0, "magnetic_order_without_4f_moments": "none"}, "notes_on_the_results": {"notes": ["The electrons' response keeps r²SCAN's own gap, which is about 2.7 eV on its k-mesh, though a mesh can miss the band edges. The cell is clamped, as above its acoustic resonances, so the part that a piezoelectric strain adds is left out.", "The product n³r is largest for about the same light and field as r.", "The ratio of n³r to the clamped permittivity along the field is largest for about the same light and field as r."]}, "run_times": {"this_property": ["Our DFT code, r²SCAN DFPT Raman tensors and χ⁽²⁾ with their ground state (14 atoms, 48 k-points, 144-point k-mesh for the field's response in a reduced basis): 18 min on 16 vCPUs (AMD EPYC).", "Our DFT code, r²SCAN+rVV10 finite-difference Γ-point phonons with their ground state (14 atoms, 48 k-points): 25 min on 16 vCPUs (AMD EPYC).", "Our DFT code, r²SCAN DFPT permittivity and Born charges with their ground state (14 atoms, 48 k-points, 128-point k-mesh for the field's response in a reduced basis, 384-point k-mesh for the sum of the electric susceptibility): 2.5 min on 16 vCPUs (AMD EPYC).", "Together these used 12 vCPU-hours."]}}